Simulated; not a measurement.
{"what": "the As 3d XPS line at a defect", "defect": "a dangling bond on As, backed by two Ga and one As", "place": "1.2 Å into the GaAs from interface 2, the lower As-terminated (001) face of GaAs under Al₂O₃", "stack": "Al₂O₃ on As-terminated GaAs(001)", "series": ["XPS lines: the dangling bonds of one stack, in a stack of Al₂O₃ on As-terminated GaAs(001)"], "model": "The clean cell has 242 atoms and is 11.3 × 11.3 Å in the plane. It repeats 19 Å of GaAs and 12 Å of amorphous Al₂O₃, with no vacuum. The cell is a periodic stack of 19 Å of GaAs(001), at its own r²SCAN lattice in the plane, and 12 Å of amorphous Al₂O₃, of about 3.1 g/cm³. The channel's two faces have 12 As–Al and 4 As–H bonds, and 4 As–As between their own atoms. The film has just enough oxygen to close every shell. The learned potentials NEP89 and PET-MAD melted the film and cooled it over about 110 ps, with restraints that kept the faces' chosen bonds, the layers and a small dipole, and kept it from crystallising. It was chosen from several such quenches for a clean gap and a weak field in the channel, in r²SCAN. r²SCAN made and undid 24 defects in it, to let it settle, and relaxed its atoms and its period. A real interface has many local structures, and this is only one model. Its faces' As was allowed to bond to the film's metal but not to O, which sets a large dipole. Eight As atoms there are threefold. In HSE06 the film's bands, and probably its defects' levels with them, lie 1.0 eV lower against the channel than on a cation-terminated (001) face, and the barrier for electrons is 0.4 eV in place of 1.4. Measured barriers are nearer the latter.", "method": "XPS binding energies by ΔSCF in VASP 6.6.1, with plane waves to 420 eV and PAW potentials, in the screened hybrid HSE06, the meta-GGA r²SCAN and the GGA PBEsol, each self-consistent. A binding energy is the total energy with one core electron taken from one atom, less the ground state's, with the atoms held. The valence electrons relax about the hole. The hole is spherical and has no spin, and the other core electrons are frozen, so there are no multiplets, spin–orbit splittings, satellites or widths. The structures were relaxed beforehand in our DFT code's HSE06. The runs have the one k-point (¼, ¼, ¼). The electron leaves the cell, and the hole's periodic images are removed by this study's own solution of Komsa and Pasquarello's model, with the layers' calculated optical permittivities. That leaves a lone hole at its nearest interface, with the thick layer on each side going on for ever, and with any layer of under 8.5 Å between them as it is. No layer has free carriers. The defect has the lowest form that a search found near its site, from starts that were built by rule or proposed by learned potentials. It's named as it was built, and its bonds show what it became. Only a few of the added and near atoms have a hole. Most near ones were picked for a bond to an added atom or for the largest change of their potential in our DFT code, so they aren't typical. Each charge has the spin that a search for lower electronic states found in our DFT code, and keeps it with the hole. Of the charges that stayed at the defect, those given are up to three that HSE06 has lowest as the Fermi level crosses the gap of GaAs, with the one at its top, and the neutral one of a bare O vacancy. None under −4 was tried, and those over +4 only for some impurities and added protons. The defect's own images are removed by that model too, with static permittivities, and its cell is lined up with the clean stack at the far atoms. The PAW files are Al_GW, As_GW, Ga_d, H and O. VASP's warning from BRMIX comes once, as a charged cell's run starts from neutral atoms' densities, and is harmless there. Where mixing didn't settle, a run went on by direct minimisation, and any error from FEXCP is that first try's.", "known_errors": "Against measurements, this study's HSE06 values (r²SCAN's at metals) were off on average by 0.32 eV (28.4%) in 55 shifts of atoms at interfaces or defects (with the right sign in 50 of the 51 of 0.3 eV or more), 0.33 eV (12.1%) in 16 shifts between layers (with the right sign in 16 of the 16 of 0.3 eV or more) and 0.42 eV (42% of a typical shift of 1 eV) in 38 lines counted from another element's or from a metal's Fermi level. Our marks are 25% with nine right signs in ten for each of the first two groups, and 0.5 eV for the third. By those, the first misses. Without GeO₂'s values, whose miss led us to change Ge's PAW file, the first group was 0.29 eV (26.6%) off, and the first misses. 49 more measured values have no calculated one. A measured peak's assignment to a bonding is itself often inferred, and some were measured on another shell, as Ga's and Ge's 3d. Of the shifts in the first two groups, As's 2 were 0.53 eV (54%) off. As a test of the frozen core, HSE06's shifts between gas molecules were set against all-electron ΔSCF in PySCF: As 3d was, in one shift, 0.16 eV (4%) too large. In r²SCAN, a cell of twice the area moved six shifts in three clean stacks by up to 0.04 eV (4% of a shift of 1 eV), and a 4 × 4 mesh of k-points by up to 0.01. A shift between two layers includes this model's interface dipole. Its error can only be judged from the band offsets, which have the functional's own error too. In our DFT code's HSE06 its barrier for holes from GaAs into amorphous Al₂O₃, as a mean over its interfaces, is 1.01 eV (36%) over the median of 3 laboratories' measurements, which span 0.7 eV. Over this study's defects the size checks average 0.02, 0.03 and 0.07 eV at charges 0, ±1 and ±2 (about 9, 3 and 6% of the initial-state changes), though far-reaching forms have none. At ±3 and ±4, where few have one, the correction for the defect's images averages 0.4 eV (25%). No higher charge has one, so those are the least sure. ", "conventions": "A shift is positive where the binding energy is higher, and counts from a layer's mean line in the clean stack: As 3d from that of the GaAs. A mean line is that of the layer's regular inner atoms, with their mean initial state and the mean screening of up to three of them. A shift's initial-state part is that of the core's Kohn–Sham level in the ground state, and its final-state part is the rest, which comes from how the hole is screened. Each binding energy is calculated as a difference from the same line in a gas. A shift uses no measured value. The valence edge of GaAs is its bulk's, at the layer's middle in the clean stack, in each functional's own bands, and a crystal's includes spin–orbit coupling. Its distance from this cell's last filled level is our DFT code's, with r²SCAN's for PBEsol. A measurement from the Fermi level is higher by that level's height over the edge. An IAO charge is an atom's charge in our DFT code's intrinsic atomic orbitals, in HSE06, without the hole. Atoms keep their numbers in the clean stack. A depth counts from the plane that divides two layers, which an interface's own atoms can lie on either side of. Interface 1 is the upper As-terminated (001) face of GaAs under Al₂O₃. Interface 2 is the lower As-terminated (001) face of GaAs under Al₂O₃. Added atoms follow the last. A change is an atom's binding energy with the defect, less its own in the clean stack. Places in Å count from the defect's centre, with z across the layers. A size check is what a cell of twice the area, relaxed again, would add to a line's initial-state part, going by the potential at that atom in our DFT code's HSE06. The values don't include it.", "mean_lines_of_the_clean_stack": [{"line": "As 3d", "layer": "GaAs", "inner_atoms": 40, "of_which_a_hole_counts_in_the_mean": 1, "shift_eV": "the zero", "As 3d binding energy from the valence edge of GaAs, less that of gaseous AsH₃ from the vacuum, eV": {"HSE06": -8.4, "r²SCAN": -8.28, "PBEsol": -7.96}, "standard_deviation_of_their_initial_state_shifts_in_PBEsol_eV": 0.05, "slope_of_the_layer's_initial_state_shifts_along_z_in_PBEsol_eV_per_nm": -0.04, "part of the line that is screening by the other layers, in the continuum model, eV": 0.02}], "the_same_atoms_in_the_clean_stack": [{"atom": "As5", "place": "1.6 Å into the GaAs from interface 2", "bonds_angstrom": {"H108": 1.513, "As4": 2.453, "Ga14": 2.524, "Ga13": 2.548}, "iao_charge": 0.18, "As 3d shift, eV": {"HSE06": 1.28, "r²SCAN": 1.25, "PBEsol": 1.04}, "parts_of_PBEsol's_shift_eV": {"initial_state": 0.87, "final_state": 0.17}}, {"atom": "As4", "place": "1.5 Å into the GaAs from interface 2", "bonds_angstrom": {"Al224": 2.406, "As5": 2.453, "Ga15": 2.508, "Ga10": 2.546}, "iao_charge": -0.13, "As 3d shift, eV": {"HSE06": 0.56, "r²SCAN": 0.5, "PBEsol": 0.38}, "parts_of_PBEsol's_shift_eV": {"initial_state": 0.29, "final_state": 0.09}}], "with_the_defect": [{"charge": "−1", "net_spin_moment_mu_B": 0, "Fermi levels at which our DFT code's HSE06 has it lowest of the charges that stayed at the defect, in eV over the valence edge of GaAs where that layer comes nearest, in a gap of 1.25 eV": [0.0, 1.25], "place": "1.2 Å into the GaAs from interface 2", "atoms_with_a_hole": [{"atom": "As5", "which": "0.0 Å from the defect's centre", "place": "1.2 Å into the GaAs from interface 2", "bonds_angstrom": {"Ga14": 2.481, "As4": 2.483, "Ga13": 2.541}, "bond_angles_degrees": [99, 102, 107], "iao_charge": -0.1, "As 3d shift, eV": {"HSE06": -0.05, "r²SCAN": -0.07, "PBEsol": -0.09}, "parts_of_PBEsol's_shift_eV": {"initial_state": -0.11, "final_state": 0.02}, "change_eV": {"HSE06": -1.33, "r²SCAN": -1.33, "PBEsol": -1.13}, "parts_of_PBEsol's_change_eV": {"initial_state": -0.98, "final_state": -0.15}, "size_check_eV": -0.02}, {"atom": "As4", "which": "2.5 Å from the defect's centre", "place": "1.4 Å into the GaAs from interface 2", "bonds_angstrom": {"Al224": 2.382, "As5": 2.483, "Ga15": 2.484, "Ga10": 2.529}, "iao_charge": -0.14, "As 3d shift, eV": {"HSE06": -0.03, "r²SCAN": -0.05, "PBEsol": -0.09}, "parts_of_PBEsol's_shift_eV": {"initial_state": -0.19, "final_state": 0.1}, "change_eV": {"HSE06": -0.59, "r²SCAN": -0.55, "PBEsol": -0.47}, "parts_of_PBEsol's_change_eV": {"initial_state": -0.48, "final_state": 0.01}, "size_check_eV": -0.01}], "near_atoms_angstrom": {"As5": [0.0, 0.0, 0.0], "Ga14": [1.76, -0.84, 1.53], "As4": [-1.79, -1.7, 0.27], "Ga13": [-1.15, 1.95, 1.16], "Al179": [0.26, -0.06, -3.03], "O235": [-1.55, -0.45, -2.84], "Al211": [2.08, -1.82, -1.79], "O198": [0.42, -2.04, -2.6], "O130": [-0.46, 1.75, -2.81], "O240": [2.16, -0.22, -2.68], "Al224": [-1.89, -2.01, -2.09], "As23": [0.46, -2.33, 2.96], "As18": [-2.52, 0.61, 2.77], "Al209": [-2.22, 1.19, -3.05], "Ga15": [-0.8, -3.68, 1.4], "As8": [3.62, -1.85, 0.13], "As6": [2.91, 2.9, -0.42]}, "PBEsol's initial-state changes of the near atoms' lines, with no hole, eV": {"As5 3d": -0.98, "Ga14 2p": -0.45, "As4 3d": -0.48, "Ga13 2p": -0.35, "Al179 2p": -0.32, "O235 1s": -0.43, "Al211 2p": -0.27, "O198 1s": -0.36, "O130 1s": -0.32, "O240 1s": -0.44, "Al224 2p": -0.38, "As23 3d": -0.27, "As18 3d": -0.25, "Al209 2p": -0.29, "Ga15 2p": -0.23, "As8 3d": -0.34, "As6 3d": -0.17}}], "agreement_of_the_functionals_on_the_changes": {"margin": 0.1, "all methods": {"on_each_atom's_sign": {"agree": 2, "disagree": 0}, "on_each_pair's_order": {"agree": 1, "disagree": 0}}, "r²SCAN against HSE06": {"on_each_atom's_sign": {"agree": 2, "disagree": 0}, "on_each_pair's_order": {"agree": 1, "disagree": 0}, "mean_difference": 0.02, "mean_absolute_difference_as_percent_of_the_mean_size": 2.1, "mean_absolute_difference_in_changes_between_atoms_as_percent_of_their_mean_size": 5.4}, "PBEsol against HSE06": {"on_each_atom's_sign": {"agree": 2, "disagree": 0}, "on_each_pair's_order": {"agree": 1, "disagree": 0}, "mean_difference": 0.16, "mean_absolute_difference_as_percent_of_the_mean_size": 16.7, "mean_absolute_difference_in_changes_between_atoms_as_percent_of_their_mean_size": 10.8}}, "median minutes for one hole on 32 CPUs, with each functional starting from the last one's orbitals": {"PBEsol": 5.2, "r²SCAN": 6.8, "HSE06": 31.4}, "run_times": ["single points of the ground state in VASP, in PBEsol, then r²SCAN, then HSE06, 2 runs (241 to 242 atoms): 4,041 to 5,485 s each on 32 vCPUs (AMD EPYC).", "single points with a core hole in VASP, in PBEsol, then r²SCAN, then HSE06, 5 runs (241 to 242 atoms): 1,793 to 4,119 s each on 32 vCPUs (AMD EPYC)."]}